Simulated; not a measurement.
{"formula": "CsTa3O6(SeO3)2", "space_group": "P-3m1", "property": "the gap and the moments in HISS, a hybrid with two range separations", "method": {"name": "a middle-range hybrid, starting from the crystal as relaxed in r²SCAN", "program": "dft", "run_in": "HISS", "in_general": "HISS has exact exchange only at middle range (Lucero et al., 2012). Spin–orbit coupling and zero-point motion are left out. Allowing for those, in our tests it usually beat HSE06 in main-group semiconductors above 1.5 eV (tetrahedral ones mostly within 0.3), copper and silver halides, and wide-gap ionic crystals, though there it stays too narrow. Narrower gaps were too wide, and transition-metal oxides' by up to 3 eV. The DFT code gives the levels and the moments, and our own scripts find the band edges among them.", "caveats": ["The authors of HISS fitted its three parameters partly to the band gaps of a small set of solids, and this crystal may have been among them."]}, "notes": ["The DFT code calculated the crystal as relaxed in r²SCAN, with no atom moved, in HISS, which has exact exchange only at middle range, on PBE: at most 36%, where two electrons are 0.8 Å apart, and none where they meet or are far apart."], "values": {"band_gap_by_HISS_in_eV": 4.96, "excess_of_the_least_direct_gap_over_the_band_gap_by_HISS_in_eV": 0}, "structure": {"cell": {"a": 5.549, "c": 10.662}, "sites": [["Cs", "1a", 0, 0, 0], ["Ta", "1b", 0, 0, 0.5], ["Ta", "2d", "1/3", "2/3", 0.3016], ["Se", "2d", "1/3", "2/3", 0.7501], ["O", "6i", 0.1658, 0.8342, 0.3918], ["O", "6i", 0.4925, 0.5075, 0.8233]], "relaxed_in": "r²SCAN", "starting_structure": "a measured one from the Crystallography Open Database"}, "notes_on_the_results": {"notes": ["Band gap (HISS): 4.96 eV, direct, at Γ. r²SCAN's own gap is 3.16 eV, and direct."]}, "run_times": {"this_calculation": ["HISS single point with band energies (18 atoms, 36 k-points, bands at 4 k-points): 98 s on 16 vCPUs (AMD EPYC)."]}}